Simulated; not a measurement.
{"material": "5 layers of WS₂, stacked as AbA CaC BcB CaC AcA", "series": ["5 layers of WS₂: the stacking changes"], "method": "Plane-wave PAW DFT in VASP, with static nuclei and a dipole correction, for a free-standing stack. It's relaxed in r²SCAN+rVV10 at 380 eV and 12×12 k-points, and again in each of rev-vdW-DF2, optB86b-vdW and LDA, on that method's own lattice. The lattice is the lone layer's. HSE06-D3(BJ) gives single points on the r²SCAN+rVV10 structures, at 350 eV and 6×6 k-points. Levels are generalised Kohn–Sham ones, on the mesh and the lines of symmetry, or for HSE06 on its mesh and at the main method's edges and valleys. Spin–orbit coupling is left out unless it's named, and starts with spin were tried in r²SCAN+rVV10. Each layer's type of structure is assumed, and it may never have been made in that form. The stacking is chosen, and keeps its threefold symmetry. It needn't be the lowest. The FFT grids are set by hand, so that compared runs share them, and VASP warns wherever one is under its accurate size.", "definitions": "A stacking's letters are its planes' sites from the bottom, with capitals for the anions and a space between layers. Two layers are parallel if the sites run the same way from the first plane of each to its second. The binding energy is against the layers alone on the same lattice, per area of one interface, and a spacing is between the facing planes of atoms. The potential's step is the electrostatic potential in the vacuum above less that below, and so is positive where the dipole points up. An electron's vacuum level is that much higher below than above. The polarisation is the dipole per area, which is ε₀ times the step. The moved electrons are those that cross the middle of a gap as the layers are put together.", "known_errors": ["Against measurements, r²SCAN+rVV10's mean absolute error, as a share of their mean, is 16% for the steps of BN's and four dichalcogenides' parallel stacks of 2 to 6 layers (chiefly Wang et al., arXiv:2108.07659, and Cao et al., arXiv:2407.20303; 14 values, mostly too low; 18% in changes between like cases, with 13 of 16 the right way; mark met); 0.3% for hexagonal layers' lattice constants, against their bulk crystals' (11 values, mostly too high; 2.2% in changes between like cases, with 53 of 53 the right way; mark met); 1.6% for the distances between layers' middles, against their bulk crystals' (13 values, mostly too high; 3.4% in changes between like cases, with 67 of 67 the right way; mark met). The marks are our own, and were set beforehand.", "r²SCAN+rVV10's steps are 10% off measured ones in bilayers and 20% in thicker stacks, for BN and dichalcogenides. It puts MoS₂'s above those of WS₂, MoSe₂ and WSe₂, where the one study of all four puts it lowest.", "The LDA has no long-range dispersion. Its binding energies in an early sample of bilayers differ from r²SCAN+rVV10's by 34% (144 cases, mostly below, and 50% at worst).", "Band edges and gaps weren't checked against measurements. These methods' gaps, HSE06's included, are usually under a free layer's quasiparticle gap."], "layers": [{"layer": "WS₂", "structure": "trigonal prismatic (H)", "r²SCAN+rVV10": {"own_lattice_constant_A": 3.173, "strain_percent": 0.0, "size_of_its_own_step_V": 0.0}}], "each_layer_against_the_one_below": ["parallel", "parallel", "parallel", "antiparallel"], "lattice_constant_A": {"r²SCAN+rVV10": 3.173, "rev-vdW-DF2": 3.17, "optB86b-vdW": 3.168, "LDA": 3.131}, "binding_energy_meV_per_A2": {"r²SCAN+rVV10": 22.42, "LDA": 12.24}, "spacings_from_the_bottom_A": {"r²SCAN+rVV10": [3.128, 3.119, 3.119, 3.136], "rev-vdW-DF2": [3.051, 3.05, 3.05, 3.056], "optB86b-vdW": [3.067, 3.066, 3.066, 3.075], "LDA": [2.937, 2.942, 2.942, 2.948]}, "potential's_step_mV": {"r²SCAN+rVV10": 54.2, "rev-vdW-DF2": 61.0, "optB86b-vdW": 57.5, "LDA": 79.7, "HSE06-D3(BJ)": 48.5}, "methods_agree_on_its_sign": "yes", "polarisation_pC_per_m": {"r²SCAN+rVV10": 0.48, "rev-vdW-DF2": 0.54, "optB86b-vdW": 0.509, "LDA": 0.706, "HSE06-D3(BJ)": 0.429}, "rise_of_the_mean_potential_at_the_atoms_from_each_layer_to_the_next_mV": {"r²SCAN+rVV10": [61.0, 55.2, -55.5, -7.5], "rev-vdW-DF2": [68.9, 60.9, -61.0, -8.8], "rev-vdW-DF2 with spin–orbit coupling": [68.5, 60.3, -60.4, -9.1], "optB86b-vdW": [64.4, 57.3, -57.4, -7.9], "LDA": [91.0, 78.2, -78.4, -13.0], "HSE06": [54.7, 49.5, -49.6, -6.7]}, "electrons_moved_up_across_each_gap_1e12_per_cm2": {"r²SCAN+rVV10": [-1.71, -1.72, 1.72, 0.05]}, "gap_eV": {"r²SCAN+rVV10": 1.251, "rev-vdW-DF2": 1.076, "rev-vdW-DF2 with spin–orbit coupling": 0.956, "optB86b-vdW": 1.107, "LDA": 0.952, "HSE06": 1.684}, "valence_and_conduction_edges_against_the_vacuum_above_eV": {"r²SCAN+rVV10": [-5.336, -4.085], "rev-vdW-DF2": [-5.374, -4.298], "rev-vdW-DF2 with spin–orbit coupling": [-5.369, -4.413], "optB86b-vdW": [-5.343, -4.236], "LDA": [-5.297, -4.345], "HSE06": [-5.537, -3.853]}, "their_places": {"r²SCAN+rVV10": ["Γ, with 10%, 30%, 32%, 22% and 5% on the layers from the bottom", "0.53 of the way from Γ to K, with 4%, 19%, 39%, 27% and 10% on the layers from the bottom"], "rev-vdW-DF2 with spin–orbit coupling": ["Γ, with 10%, 32%, 31%, 22% and 5% on the layers from the bottom", "0.53 of the way from Γ to K, with 5%, 23%, 45%, 23% and 4% on the layers from the bottom"], "HSE06": ["Γ, with 9%, 30%, 33%, 23% and 5% on the layers from the bottom", "K, with 0%, 0%, 100%, 0% and 0% on the layers from the bottom"]}, "r²SCAN+rVV10_structure": {"cell_A": [[2.7482, -1.5867, 0.0], [2.7482, 1.5867, 0.0], [0.0, 0.0, 43.0]], "fractional_positions": {"S": "0.0000 0.0000 0.1727; 0.0000 0.0000 0.2455; 0.6667 0.6667 0.3183; 0.6667 0.6667 0.3910; 0.3333 0.3333 0.4636; 0.3333 0.3333 0.5364; 0.6667 0.6667 0.6089; 0.6667 0.6667 0.6817; 0.0000 0.0000 0.7546; 0.0000 0.0000 0.8274", "W": "0.3333 0.3333 0.2091; 0.0000 0.0000 0.3547; 0.6667 0.6667 0.5000; 0.0000 0.0000 0.6453; 0.6667 0.6667 0.7910"}}, "run_times": ["r²SCAN+rVV10 relaxation in VASP, 3 runs (3 atoms): 62 to 98 s each on 8 vCPUs (AMD EPYC).", "r²SCAN+rVV10 relaxation in VASP (15 atoms): 491 s on 16 vCPUs (AMD EPYC).", "r²SCAN+rVV10 single point and bands in VASP (15 atoms): 304 s on 32 vCPUs (AMD EPYC).", "rev-vdW-DF2 relaxation in VASP, 3 runs (3 to 15 atoms): 80 to 404 s each on 8 vCPUs (AMD EPYC).", "rev-vdW-DF2 single point and bands in VASP (15 atoms): 217 s on 16 vCPUs (Intel Xeon).", "rev-vdW-DF2 single point and bands with spin–orbit coupling in VASP (15 atoms): 668 s on 32 vCPUs (Intel Xeon).", "optB86b-vdW relaxation in VASP, 3 runs (3 to 15 atoms): 68 to 464 s each on 8 vCPUs (AMD EPYC, Intel Xeon).", "optB86b-vdW single point and bands in VASP (15 atoms): 182 s on 16 vCPUs (AMD EPYC).", "LDA relaxation in VASP, 3 runs (3 to 15 atoms): 35 to 1,264 s each on 8 vCPUs (AMD EPYC).", "LDA single point and bands in VASP (15 atoms): 244 s on 16 vCPUs (AMD EPYC).", "r²SCAN+rVV10 single points with spin in VASP (15 atoms): 1,564 s on 16 vCPUs (AMD EPYC).", "r²SCAN+rVV10 single points of the layers, together and alone, in VASP (15 atoms): 491 s on 16 vCPUs (Intel Xeon).", "HSE06-D3(BJ) single point in VASP (15 atoms): 1,235 s on 32 vCPUs (Intel Xeon)."]}